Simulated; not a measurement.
{"formula": "BiPtTe", "space_group": "P2_13", "property": "electric field gradients and quadrupole couplings", "method": {"name": "r²SCAN+rVV10", "program": "dft", "known_error": "These runs use's own PAW data, which differ from the ground state's."}, "notes": ["Spin–orbit coupling is left out, which can move the gradients at and beside Bi, Pt and Te. In our tests it moved some heavy elements' by next to nothing, and Bi's in Bi₂Se₃ by over half.", "We haven't compared a gradient at Pt with measurement, so the known error doesn't cover it."], "caution": "Some of these results are doubtful; see the notes after them.", "values": {"sites": {"Bi": {"Vzz_1e21_V_per_m2": 54.4, "asymmetry": 0.0, "Vzz_axis": "along ⟨111⟩ (towards a neighbouring Te)", "isotope": "209Bi", "quadrupole_coupling_size_MHz": 555, "highest_NQR_line_MHz": 92.5}, "Pt": {"Vzz_1e21_V_per_m2": -1.51, "asymmetry": 0.0}, "Te": {"Vzz_1e21_V_per_m2": -7.26, "asymmetry": 0.0}}}, "structure": {"cell": {"a": 6.69}, "sites": [["Bi", "4a", 0.3688, 0.3688, 0.3688], ["Pt", "4a", 0.0043, 0.0043, 0.0043], ["Te", "4a", 0.6268, 0.6268, 0.6268]], "relaxed_in": "r²SCAN+rVV10", "starting_structure": "a calculated one from the Materials Project"}, "ground_state": {"method": "r²SCAN+rVV10", "program": "dft", "energy_above_hull_meV_per_atom": 0, "magnetic_order": "none"}, "notes_on_the_results": {"notes": ["The gradients are for atoms at rest. Vzz is the tensor's principal value of largest size. A coupling is the size of eQVzz/h, for the isotope's tabulated quadrupole moment Q (Stone, IAEA, INDC(NDS)-0833, 2021, and for Bi arXiv:2503.19488).", "Among the atoms of Bi, Vzz lies along 4 different directions.", "By Löwdin's projections in the DFT code, Bi's p orbital along the axis of Vzz holds 0.84 electrons, and the two across it 1.09 each on average. These counts move charge from anions to cations, so they compare only between sites with like neighbours, and to about 0.03 electron. In our tests such counts followed large changes of a gradient, but not always those of about 10%.", "The gradient at Pt is what is left of large parts that cancel.", "At Pt and Te, a coarser mesh of k-points may change the gradient by up to a quarter, or by 0.04 × 10²¹ V/m² where it is small.", "The remaining notes are on the crystal's structure and ground state.", "An estimate puts this formula's other structure higher. It rests on a stored DFT result in the DFT code's r²SCAN, shifted by a fit to the scale of the DFT code's r²SCAN+rVV10. Only the shift depends on a structure that a learned potential relaxed."]}, "run_times": {"this_property": ["r²SCAN+rVV10 single point with electric field gradients (12 atoms, 686 k-points): 75 s on 4 vCPUs (Intel Xeon).", "r²SCAN+rVV10 single point with electric field gradients on a coarser k-mesh as a check (12 atoms, 432 k-points): 71 s on 4 vCPUs (Intel Xeon).", "r²SCAN+rVV10 single point (12 atoms, 432 k-points): 17 s on 16 vCPUs (AMD EPYC).", "Together these used 14 vCPU-minutes."]}}